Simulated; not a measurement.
{"formula": "BiCu7O12", "space_group": "Im-3", "property": "band gap", "method": {"name": "HSE06, without phonons or spin–orbit coupling, but for the values that name the coupling", "program": "dft", "known_error": "In our tests on nine magnetic oxides of copper, HSE06's gap was always wider than the measured one, by 1.4 eV on average."}, "notes": ["Whether the gap is direct is judged in the zone of the magnetic cell, which is twice as large as the crystal's primitive cell and folds its bands.", "HSE06 can hold up moments and open a false gap in a compound of more than divalent copper that is really a metal.", "That is with the moments along c, and is only an estimate, since a magnet's band edges may be other states in the two methods.", "The remaining notes are on the crystal's structure and ground state.", "r²SCAN binds monovalent Cu in oxides too weakly against divalent Cu and the metal, by about 0.1 eV for each Cu atom in our test against measurement. So it makes Cu₂O unstable against CuO and Cu, though the real one is stable.", "r²SCAN can choose the wrong magnetic order, or give one to a crystal that really has none."], "caution": "The crystal's structure or ground state is in some doubt; see the notes after the results.", "structure": {"cell": {"a": 7.272}, "sites": [["Bi", "2a", 0, 0, 0], ["Cu", "6b", 0, 0.5, 0.5], ["Cu", "8c", 0.25, 0.25, 0.25], ["O", "24g", 0, 0.1716, 0.3122]], "relaxed_in": "r²SCAN", "starting_structure": "a calculated one from the Alexandria database"}, "values": {"band_gap_eV": 1.8, "gap_type": "indirect", "least_direct_gap_eV": 1.91, "band_gap_with_spin_orbit_eV": 1.79, "sizes_of_the_largest_moments_within_atomic_spheres_μB": {"Cu": 1.04}}, "ground_state": {"method": "r²SCAN", "program": "dft", "energy_above_hull_meV_per_atom": 29, "band_gap_eV": 0.43, "band_gap_with_spin_orbit_eV": 0.42, "magnetic_order": "antiferromagnetic"}, "notes_on_the_results": {"notes": ["The gap with spin–orbit coupling is HSE06's, less the 0.01 eV that the coupling takes from the gap in r²SCAN on this structure.", "The coupling changes the ground state's gap, and its direct gaps on average, by so little that the bands are taken not to be inverted by it.", "The remaining notes are on the crystal's structure and ground state.", "The ground state's band edges weren't searched for again with spin–orbit coupling, so its gap with that may be too wide."]}, "run_times": {"this_property": ["HSE06 single point with band energies (40 atoms, 3×3×3 k-mesh, bands at 5 k-points, spin-polarised): 80 s on 32 vCPUs (AMD EPYC)."]}}